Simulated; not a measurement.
{"formula": "KCuP3O9", "space_group": "P1", "property": "refractive index and optical absorption", "method": {"name": "r²SCAN by independent particles, moved to HSE06's gap, without excitons, local fields, phonons or spin–orbit coupling", "program": "dft", "known_error": "We have no test on magnets, and in our tests on 54 other crystals with direct gaps over 1.2 eV, it missed the refractive index measured below the gap by 3% on average."}, "notes": ["The onsets share the error of HSE06's gap. In our tests on nine magnetic oxides of copper, HSE06's gap was always wider than the measured one, by 1.4 eV on average.", "Coordinates of k are in the reciprocal axes of the conventional cell.", "The remaining notes are on the crystal's structure and ground state.", "r²SCAN can choose the wrong magnetic order, or give one to a crystal that really has none."], "caution": "Some of these results are doubtful; see the notes after them.", "values": {"refractive_index_at_long_wavelengths": 1.5, "electronic_permittivity": 2.25, "refractive_index_at_589_nm": 1.51, "refractive_index_at_589_nm_by_polarisation": {"at 41° from c": 1.48, "at 48° from b": 1.52, "at 32° from a": 1.53}, "birefringence_at_long_wavelengths": 0.041, "birefringence_at_589_nm": 0.045, "abbe_number": 74, "onset_of_direct_absorption_at_1_per_μm_eV": 4.35, "onset_above_band_gap_eV": 0.04, "onset_of_direct_absorption_at_10_per_μm_eV": 6.85, "direct_absorption_at_589_nm_per_μm": 0, "efficiency_of_an_ideal_solar_cell_0.5_μm_thick_by_direct_absorption_percent": 0.0}, "structure": {"cell": {"a": 6.134, "b": 6.149, "c": 6.64, "alpha": 107.93, "beta": 108.12, "gamma": 105.79}, "sites": [["K", "1a", 0, 0, 0], ["Cu", "1a", 0.4978, 0.5147, 0.5085], ["P", "1a", 0.393, 0.9966, 0.5439], ["P", "1a", 0.5216, 0.4161, 0.9867], ["P", "1a", 0.9681, 0.5398, 0.3988], ["O", "1a", 0.1114, 0.7909, 0.3807], ["O", "1a", 0.1412, 0.4133, 0.4487], ["O", "1a", 0.3653, 0.1373, 0.7752], ["O", "1a", 0.3703, 0.447, 0.1204], ["O", "1a", 0.4451, 0.1606, 0.4244], ["O", "1a", 0.5667, 0.873, 0.6031], ["O", "1a", 0.6145, 0.5978, 0.8981], ["O", "1a", 0.7619, 0.3721, 0.1362], ["O", "1a", 0.8531, 0.606, 0.564]], "relaxed_in": "r²SCAN", "starting_structure": "a calculated one from the Open Quantum Materials Database"}, "ground_state": {"method": "r²SCAN", "program": "dft", "energy_above_hull_meV_per_atom": 0, "magnetic_order": "ferromagnetic", "kind_of_order_is_decided_in_this_method": false}, "notes_on_the_results": {"notes": ["Every transition is moved up by 3.10 eV, which makes the least direct gap 4.35 eV, as in HSE06. The band gap in HSE06 is 4.31 eV, and without phonons nothing is absorbed between the two.", "The transition across r²SCAN's least direct gap, at a point near k = (0.13, 0.14, −0.23), is forbidden or nearly so: its Kane energy 2|p|²/m is under 0.01 eV. No transition at that point up to 3.0 eV higher has a mean Kane energy of 1 eV.", "The polarisations' onsets lie close together: their spread, from where one reaches 1 per μm to where all do, is 0.01 eV.", "Up to 11 eV, the mean ε₂, smoothed by 0.1 eV, has peaks of 0.31 at 5.5 eV and 0.60 at 7.1 eV.", "The shift exceeds the gap that it corrects, so the strength of the absorption near the edge is uncertain. Where that absorption is strong, the index is uncertain too, even at long wavelengths. In a magnet one shift for all transitions is crude, and those within an ion's own shell, which colour many such crystals, are missing.", "The remaining notes are on the crystal's structure and ground state.", "The crystal's relaxation began in space group R3 with 14 atoms in the primitive cell, and didn't keep that symmetry.", "The magnetic order is undecided, since the lowest states are too close to rank with confidence.", "Without a U, the gap in r²SCAN of a compound with moments on an open d shell can be several times too narrow."]}, "run_times": {"this_property": ["HSE06 single point with band energies (14 atoms, 48 k-points, bands at 5 k-points, spin-polarised): 86 s on 16 vCPUs (Intel Xeon).", "r²SCAN single point with independent-particle optics (14 atoms, 210 k-points, 93 bands, k·p interpolation between the k-points, spin-polarised): 65 s on 16 vCPUs (AMD EPYC).", "r²SCAN single point with independent-particle optics (14 atoms, 210 k-points, 1 k-point for the optics, 19 empty bands, spin-polarised): 2.0 min on 16 vCPUs (Intel Xeon).", "Together these used 73 vCPU-minutes."]}}